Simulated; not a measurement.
{"material": "amorphous Sb₄₂Te₅₈", "nominal_atomic_percent": {"Sb": 42.0, "Te": 58.0}, "how_its_cells_were_made": "A learned potential (a NEP) cooled 6 melts of about 100 atoms (starting temperature 1200 K) at 0.7 to 6.3 K/ps, under 0.3 GPa, and another, PET-MAD, annealed them. VASP, in r²SCAN+rVV10 without spin, then relaxed each glass's atoms and volume at 0 K. The melts were cooled under a load, which was chosen to bring six trial glasses near their measured densities. So fast a quench leaves more disorder than a real glass has, and the composition may really crystallise or unmix.", "cell": "Number 1 of 6. One cell's values scatter about the glass's.", "atoms_in_the_cell": {"Sb": 42, "Te": 58}, "structure": {"method": "A learned potential's quench, last relaxed in r²SCAN+rVV10 by our DFT code.", "cubic_cell_side_angstrom": 15.279, "positions_angstrom": {"Sb": [[9.64, 5.46, 4.5], [7.99, 10.22, 7.89], [4.45, 10.08, 5.3], [12.99, 6.34, 3.88], [7.41, 13.82, 3.98], [8.49, 10.07, 0.81], [1.8, 5.38, 1.98], [4.28, 11.03, 9.72], [13.45, 11.58, 11.9], [7.58, 1.45, 14.35], [5.95, 7.15, 2.59], [3.58, 2.64, 13.43], [4.64, 4.94, 9.76], [11.82, 1.5, 7.78], [15.09, 12.41, 4.32], [4.67, 5.87, 14.27], [13.99, 10.61, 8.21], [2.06, 13.33, 1.2], [7.86, 4.86, 8.26], [5.61, 0.22, 10.88], [12.58, 0.4, 11.71], [15.23, 6.46, 8.63], [12.08, 4.51, 15.06], [7.31, 8.66, 11.9], [13.37, 11.94, 0.37], [7.68, 2.31, 6.99], [10.85, 7.62, 13.63], [4.09, 14.88, 6.64], [2.31, 8.13, 8.67], [13.27, 7.99, 7.26], [1.75, 10.3, 13.54], [14.61, 6.99, 11.37], [11.6, 10.37, 9.91], [14.09, 1.33, 4.25], [13.13, 14.17, 7.9], [11.53, 9.28, 3.35], [9.94, 12.83, 6.31], [1.51, 1.24, 3.19], [8.32, 2.36, 3.02], [11.51, 0.55, 0.29], [14.52, 3.75, 13.69], [1.15, 4.43, 6.59]], "Te": [[4.84, 1.33, 0.42], [7.0, 11.67, 10.15], [1.14, 2.81, 0.89], [7.23, 10.02, 3.55], [0.39, 12.79, 13.81], [6.33, 13.18, 6.57], [10.39, 13.15, 9.03], [15.05, 7.89, 5.02], [13.94, 6.41, 1.27], [10.54, 11.66, 2.08], [11.37, 13.47, 12.97], [12.16, 11.21, 5.63], [12.04, 2.8, 2.03], [14.38, 0.92, 13.86], [8.82, 15.18, 1.27], [14.69, 10.36, 2.32], [4.45, 13.95, 15.08], [0.43, 9.91, 10.5], [13.34, 4.24, 11.23], [10.53, 2.22, 13.49], [3.05, 10.72, 0.79], [9.45, 8.24, 5.11], [6.07, 2.92, 12.05], [3.7, 5.93, 7.17], [14.63, 14.15, 10.28], [1.98, 6.59, 14.69], [13.96, 14.19, 2.44], [11.97, 7.54, 10.61], [2.9, 3.15, 4.66], [8.43, 6.16, 12.78], [13.61, 3.96, 5.47], [7.9, 4.03, 0.87], [3.51, 7.9, 3.73], [2.64, 12.81, 4.01], [3.22, 13.65, 9.12], [9.66, 10.14, 13.11], [2.96, 0.35, 11.89], [5.72, 8.35, 15.25], [6.97, 4.59, 4.95], [4.6, 4.68, 1.74], [4.48, 7.26, 11.4], [0.15, 0.12, 6.46], [5.1, 1.97, 7.98], [10.88, 0.24, 5.45], [2.03, 4.27, 10.62], [9.27, 3.78, 10.55], [5.88, 8.5, 7.23], [4.18, 11.34, 12.52], [9.47, 1.19, 9.41], [1.9, 10.14, 6.69], [7.28, 14.24, 12.85], [6.0, 12.18, 2.14], [13.43, 9.51, 14.01], [8.72, 8.02, 9.53], [1.23, 2.43, 8.62], [5.92, 0.91, 3.88], [10.45, 4.82, 7.13], [9.93, 7.65, 1.22]]}}, "density": {"method": "The volume that VASP's r²SCAN+rVV10 gave after the learned potential's quench.", "known_error": "It was about 4% under the measured density in 32 chalcogenide glasses and films.", "g_per_cm3": 5.83}, "thermal_conductivity": {"method": "Calculated by the harmonic theory of Allen and Feldman, in r²SCAN+rVV10 without spin, by our plane-wave PAW DFT code. That relaxed the cell's atoms again at its volume, to 0.003 eV/Å, and found its force constants by perturbation theory, at 300 eV and Γ. They were interpolated to 4×4×4 wavevectors. The long-ranged forces of the Born charges are left out in this cell, where the filled and empty levels at that k-point, which may be a defect's, lie within 0.5 eV, and the levels there are smeared by 0.05 eV. A mode's diffusivity sums its couplings to the others by the heat flux, and we gave that sum's delta function a Gaussian's standard deviation of 0.25 meV, which is four spacings of the lower half of the modes. The modes have Bose–Einstein statistics, and the structure is frozen at every temperature. Anharmonicity, the long free paths of sound waves, any electrons' heat and a film's interfaces are left out.", "known_error": "It usually reads low, and it failed its check on changes. For about 35 chalcogenide glasses and films at room temperature, it gave a median of about 0.75 of the measured value, and 0.6 to 1.15 for eight in ten. Most bulk selenides read about 0.7, as did Ge₂Sb₂Te₅, the best-measured film, while one laboratory's films and two Te-rich glasses mostly read high. It followed the changes among bulk Ge–Ga–Se glasses, but among like tellurides it did worse than assuming none. Other temperatures are unchecked, and many such glasses soften or crystallise below 600 K.", "at_300_k_w_per_m_k": 0.15, "along_x_y_and_z_at_300_k_w_per_m_k": [0.132, 0.142, 0.176], "by_temperature_w_per_m_k": {"100 K": 0.141, "150 K": 0.146, "200 K": 0.149, "250 K": 0.15, "300 K": 0.15, "400 K": 0.151, "500 K": 0.151, "600 K": 0.151}}, "notes_on_the_results": {"remarks": ["5 of the 6 melts showed Bragg peaks at first, and ended amorphous only when cooled again, faster."]}, "run_times": ["r²SCAN+rVV10 relaxation, perturbation theory and Allen–Feldman sums in our DFT code (100 atoms): 3,741 s on 16 vCPUs (AMD EPYC)."]}